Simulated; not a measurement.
{"formula": "HfCoNiCu", "space_group": "Pmmm", "property": "relaxed structure and formation energy", "method": {"name": "r²SCAN", "program": "dft", "known_error": "On alloys and other crystals with few anions or none in our tests, it missed measured formation enthalpies by 0.05 eV per atom and volumes by 1.5% on average. Its competing phases and elements may have used any of our builds. Put on one zero, their energies agreed within 0.13 meV per atom in nine of ten, but about one magnetic run in fifty ended in another state."}, "notes": ["A learned potential took the relaxation's first steps, and DFT finished it. No distortion of lower symmetry was looked for, except any that an order of spins or orbitals brings, so the crystal may be unstable against one.", "The values with spin–orbit coupling rest on a further run, with no atom moved. All the others leave it out.", "The hull is built from a list of measured and predicted phases of these elements, in the same method. Most of those were relaxed by a learned potential and then loosely by DFT, which in a few left the potential's cell as it was.", "In our tests the cohesive energies of 22 transition metals missed by 0.4 eV per atom on average, and a compound carries its elements' errors in proportion.", "The states at the Fermi level are averaged over about 0.1 eV.", "Our list of phases has no other structure of this formula, so none was compared.", "r²SCAN puts the magnetic metals Cr, Fe and Co too low in energy beside many of their compounds, so one that has been made can seem unstable, most of all where that element is among its competing phases. In our tests, the formation energies of CoSb, Co₂P, Zr₂Co, HfCo₂, FeGe, FeSi and Cr₃Si lay about 0.1 to 0.2 eV per atom above measured ones, but those of Pt's alloys with Cr or Fe (CrPt₃, FePt, FePt₃ and Fe₃Pt) lay about as far below."], "values": {"formation_energy_eV_per_atom": -0.214, "energy_above_hull_meV_per_atom": 117, "cohesive_energy_eV_per_atom": 5.12, "band_gap_eV": 0.0, "states_at_fermi_level_per_eV_per_atom": 0.15, "unenhanced_sommerfeld_coefficient_mJ_per_K2_per_mol_of_atoms": 0.36, "density_g_per_cm3": 11.66, "volume_Å3_per_atom": 12.81, "magnetic_order": "none", "formation_energy_with_spin_orbit_eV_per_atom": -0.221, "band_gap_with_spin_orbit_eV": 0.0, "states_at_fermi_level_with_spin_orbit_per_eV_per_atom": 0.2, "dimensions_of_bonding": 3, "is_polar": false, "nearest_neighbours_Å": {"Hf–Co": 2.56, "Ni–Cu": 2.56}, "neighbours": {"Hf": "4 Co at 2.56 Å, 4 Ni at 2.62 Å and 4 Cu at 2.72 Å [cuboctahedron]", "Co": "4 Hf at 2.56 Å, 4 Cu at 2.62 Å and 4 Ni at 2.72 Å [cuboctahedron]", "Ni": "4 Cu at 2.56 Å, 4 Hf at 2.62 Å and 4 Co at 2.72 Å [cuboctahedron]", "Cu": "4 Ni at 2.56 Å, 4 Co at 2.62 Å and 4 Hf at 2.72 Å [cuboctahedron]"}, "shortest_distances_of_other_pairs_Å": {"Hf–Hf": 3.47, "Co–Co": 3.47, "Ni–Ni": 3.47, "Cu–Cu": 3.47}, "lowest_mixture_of_other_formulas": [{"formula": "Hf2Co3Cu4", "space_group": "Fmmm", "share_of_atoms": 0.562, "formation_energy_eV_per_atom": -0.229, "structure_is_by_analogy": true}, {"formula": "HfNi3", "space_group": "R-3m", "share_of_atoms": 0.333, "formation_energy_eV_per_atom": -0.498, "structure_is_from": "the Materials Project"}, {"formula": "HfCo", "space_group": "Pm-3m", "share_of_atoms": 0.069, "formation_energy_eV_per_atom": -0.412, "structure_is_from": "the Materials Project"}, {"formula": "Hf6Co23", "space_group": "Fm-3m", "share_of_atoms": 0.035, "formation_energy_eV_per_atom": -0.211, "structure_is_from": "the Materials Project"}], "energy_above_that_mixture_meV_per_atom": 117}, "structure": {"cell": {"a": 3.475, "b": 3.752, "c": 3.93}, "sites": [["Hf", "1a", 0, 0, 0], ["Co", "1f", 0.5, 0.5, 0], ["Ni", "1d", 0.5, 0, 0.5], ["Cu", "1g", 0, 0.5, 0.5]], "relaxed_in": "r²SCAN", "before_relaxation": {"source": "a calculated one from the Alexandria database", "space_group": "Pmmm", "cell": {"a": 3.498, "b": 3.788, "c": 3.978}, "sites": [["Hf", "1a", 0, 0, 0], ["Co", "1f", 0.5, 0.5, 0], ["Ni", "1d", 0.5, 0, 0.5], ["Cu", "1g", 0, 0.5, 0.5]]}}, "notes_on_the_results": {"notes": ["The formation energy is relative to hcp Hf, ferromagnetic fcc Co (lower in r²SCAN than its usual form), ferromagnetic fcc Ni and fcc Cu.", "No lower state came from starting with parallel or opposed spins.", "Its electrons could fill whole bands, but these overlap the next by at least 1.29 eV."]}, "run_times": {"relaxation_and_ground_state": ["The learned potential PET-OMat, first guess at the structure, which DFT may not use (4 atoms): 10 s on 4 vCPUs (Intel Xeon).", "r²SCAN single point, 10 runs: from 8 s (4 atoms, 686 k-points, light settings) to 26 s (8 atoms, 320 k-points, spin-polarised, light settings) on 4 vCPUs (AMD EPYC), summing to 2.5 min.", "r²SCAN relaxation (4 atoms, 720 k-points, 6 steps): 16 s on 4 vCPUs (AMD EPYC).", "r²SCAN relaxation (4 atoms, 4,004 k-points, 4 steps): 14 s on 16 vCPUs (AMD EPYC).", "r²SCAN single point with band energies (4 atoms, 784 k-points, bands at 660 k-points): 15 s on 4 vCPUs (AMD EPYC).", "r²SCAN single point with density of states (4 atoms, 2,662 k-points): 30 s on 4 vCPUs (AMD EPYC).", "r²SCAN+SOC single point with density of states (4 atoms, 2,662 k-points): 50 s on 16 vCPUs (AMD EPYC).", "Together these used 32 vCPU-minutes."]}}